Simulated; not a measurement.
{"formula": "Au2VBr6", "space_group": "C2/c", "property": "Mössbauer parameters", "of": {"nucleus": "197Au"}, "method": {"name": "r²SCAN+rVV10", "program": "dft", "known_error": "Those of linear gold(I) were 11 to 38% too small, and those of square-planar gold(III) up to 1.9 mm/s off, most of all where the measured one is near zero. These runs use the DFT code's usual PAW data, as the ground state did."}, "notes": ["The hyperfine field rests on the calculated magnetic order, leaves out its orbital and dipolar parts, which can be as large, and isn't given as a value. It has hardly been tested at this nucleus, and may be several times off.", "Spin–orbit coupling is left out, which can move the gradients at and beside Au. In our tests it moved some heavy elements' by next to nothing, and Bi's in Bi₂Se₃ by over half.", "The gradients are those of the magnetic state, whose order, uneven filling of the orbitals or slight distortion can give a site a gradient or an asymmetry that the structure's symmetry forbids.", "The remaining notes are on the crystal's structure and ground state.", "r²SCAN+U+rVV10 can choose the wrong magnetic order, or give one to a crystal that really has none."], "caution": "The crystal's structure or ground state is in some doubt; see the notes after the results.", "structure": {"cell": {"a": 12.63, "b": 13.094, "c": 6.163, "beta": 92.75}, "sites": [["Au", "8f", 0.1178, 0.0022, 0.3145], ["V", "4e", 0, 0.4158, 0.25], ["Br", "8f", 0.1096, 0.4324, 0.6], ["Br", "8f", 0.1225, 0.3011, 0.1072], ["Br", "8f", 0.1223, 0.1444, 0.5707]], "relaxed_in": "r²SCAN+U+rVV10 (U = 1 eV on V)", "starting_structure": "a calculated one from the Alexandria database"}, "values": {"sites": {"Au": {"isomer_shift_mm_per_s": null, "quadrupole_splitting_mm_per_s": -3.11, "Vzz_1e21_V_per_m2": -28.9, "asymmetry": 0.29, "Vzz_axis": "towards a neighbouring Br", "contact_hyperfine_field_T": null}}}, "ground_state": {"method": "r²SCAN+U+rVV10", "program": "dft", "energy_above_hull_meV_per_atom": 93, "magnetic_order": "ferromagnetic", "kind_of_order_is_decided_in_this_method": false}, "notes_on_the_results": {"notes": ["The parameters are for atoms at rest. Velocities are for the γ ray of 77.3 keV. They are calculated without the U, on the structure and in the magnetic order that r²SCAN+U+rVV10 gave. The splitting has the sign of eQVzz, for the ground level's tabulated quadrupole moment Q of +547 mb (Stone, IAEA, INDC(NDS)-0833, 2021).", "At Au the isomer shift comes out as −0.54 mm/s.", "At Au the calculation gives a contact hyperfine field of −18.5 T, counted as positive along the crystal's net spin moment.", "By Löwdin's projections in the DFT code, Au's d orbitals hold 9.73 electrons, and dxy + dx²−y² − (dxz + dyz)/2 − dz² is +0.21, with z along the axis of Vzz. These counts move charge from anions to cations, so they compare only between sites with like neighbours, and to about 0.03 electron. A positive imbalance makes Vzz more positive, but uneven p orbitals, which aren't counted, often outweigh it.", "The isomer shift is against a source in Pt, from the density at the nucleus by a straight line that is fitted to the measured shifts of 12 sites. It misses those by nearly a fifth of their range, so the shift isn't given as a value.", "The remaining notes are on the crystal's structure and ground state.", "The magnetic order is undecided, since the lowest states are too close to rank with confidence.", "The electrons with a U may settle in several states, and this is the lowest that a search found in this cell.", "The crystal comes out as a metal with its U, which suits insulators: a U favours moments, and an order of charges or orbitals that would open a gap can be missed."]}, "run_times": {"this_property": ["r²SCAN+rVV10 single point with electric field gradients (18 atoms, 384 k-points, spin-polarised): 3.1 min on 16 vCPUs (Intel Xeon).", "r²SCAN+rVV10 single point with electric field gradients on a coarser k-mesh as a check (18 atoms, 192 k-points, spin-polarised): 65 s on 16 vCPUs (Intel Xeon).", "r²SCAN+rVV10 single point, 3 runs (18 atoms, spin-polarised): from 49 s (24 k-points) to 2.6 min (192 k-points) on 16 vCPUs (Intel Xeon), summing to 5.8 min.", "Together these used 2.7 vCPU-hours."]}}